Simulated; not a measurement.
{"formula": "CaSiO3", "space_group": "C2/c", "property": "Bader charges", "method": {"name": "r²SCAN, with Bader's analysis of the density", "program": "our DFT code", "known_error": "In our tests on over 100 crystals, our DFT code's and VASP's mean charges of an element differed by 0.01 e in the median, and by about 0.3 e at most, in perchlorates, where our DFT code's match a calculation with all the electrons."}, "notes": ["Sites are numbered by element in the order of the structure's list, and are given only where an element's atoms differ by 0.05 e or more.", "A Bader charge is not an oxidation state: in a salt it's usually smaller, and in an alloy it also counts how the atoms share the space.", "Our own script averages the atoms' charges, and gives any maximum of the density on a bond between two like atoms of a non-metal or metalloid to those atoms.", "The remaining notes are on the crystal's structure and ground state.", "A real form can lie above another if it is made at high pressure or temperature. DFT can also misrank two forms, as r²SCAN puts rutile above anatase, and hcp Co above bcc.", "The gap in r²SCAN is typically 20 to 30% too narrow, by our tests."], "caution": "The crystal's structure or ground state is in some doubt; see the notes after the results.", "structure": {"cell": {"a": 11.806, "b": 6.846, "c": 10.513, "beta": 111.26}, "sites": [["Ca", "4c", 0.25, 0.25, 0], ["Ca", "8f", 0.0869, 0.2406, 0.499], ["Si", "4e", 0, 0.8407, 0.25], ["Si", "8f", 0.1281, 0.4528, 0.2447], ["O", "4e", 0, 0.358, 0.25], ["O", "8f", 0.0499, 0.0558, 0.8948], ["O", "8f", 0.1116, 0.3061, 0.7478], ["O", "8f", 0.1277, 0.4044, 0.096], ["O", "8f", 0.2293, 0.3989, 0.3877]], "relaxed_in": "r²SCAN", "starting_structure": "a measured one from the Crystallography Open Database"}, "values": {"mean_charges_e": {"Ca": 1.66, "Si": 3.31, "O": -1.66}, "charges_of_unlike_sites_e": {"O1": -1.71, "O2": -1.63, "O3": -1.71, "O4": -1.64, "O5": -1.63}, "mean_basin_volumes_Å3": {"Ca": 12.0, "Si": 2.9, "O": 17.0}}, "ground_state": {"method": "r²SCAN", "program": "our DFT code", "energy_above_hull_meV_per_atom": 17, "magnetic_order": "none"}, "notes_on_the_results": {"notes": ["The remaining notes are on the crystal's structure and ground state.", "The crystal lies 17 meV per atom above another structure of this formula, a measured one (COD 9005777) in space group P-1."]}, "run_times": {"this_property": ["Our DFT code, r²SCAN single point with Bader charges (30 atoms, 96 k-points): 17 s on 16 vCPUs (AMD EPYC)."]}}